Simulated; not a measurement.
{"formula": "Na3Cu(NO3)(P2O7)·3H2O", "space_group": "P2_1/m", "property": "electric field gradients and quadrupole couplings", "method": {"name": "r²SCAN+U (U = 3 eV on Cu)", "program": "dft", "known_error": "In our tests on 74 crystals, none a known magnet or with a U, 83 quadrupole couplings lay typically 10% from the measured ones, but small ones can be far off, and in four salts with nearly degenerate d orbitals Fe's Mössbauer splittings were mostly 1.6 to 3 times too large."}, "notes": ["The gradients are for atoms at rest. Vzz is the tensor's principal value of largest size. A coupling is the size of eQVzz/h, for the isotope's tabulated quadrupole moment Q (Stone, IAEA, INDC(NDS)-0833, 2021). A site's number counts its element's sites in the structure's order.", "The gradients are those of the magnetic state, whose order, uneven filling of the orbitals or slight distortion can give a site a gradient or an asymmetry that the structure's symmetry forbids. Where it makes a site's atoms differ, the largest is given. An NQR line leaves out the hyperfine field of that order, which would split it.", "Our tests had no ²H, and no ¹⁴N in a molecule. Where water or a CH₃, NH₃ or NH₄ group turns, a measured coupling is an average, and can be far smaller.", "The remaining notes are on the crystal's structure and ground state.", "In our tests on ten oxides and oxychlorides of divalent Cu, the gap in r²SCAN with a U missed measured ones by 0.4 eV on average, and was from 1.0 too narrow to 0.4 too wide.", "r²SCAN+U can choose the wrong magnetic order, or give one to a crystal that really has none."], "caution": "Some of these results are doubtful; see the notes after them.", "values": {"sites": {"Na1": {"Vzz_1e21_V_per_m2": 0.67, "asymmetry": 0.47, "isotope": "23Na", "quadrupole_coupling_size_MHz": 1.68, "highest_NQR_line_MHz": 0.868}, "Na2": {"Vzz_1e21_V_per_m2": 1.38, "asymmetry": 0.8, "isotope": "23Na", "quadrupole_coupling_size_MHz": 3.46, "highest_NQR_line_MHz": 1.91}, "Cu": {"Vzz_1e21_V_per_m2": -15.6, "asymmetry": 0.02, "Vzz_axis": "at 87° to its shortest bond (to O)", "isotope": "63Cu", "quadrupole_coupling_size_MHz": 83.1, "highest_NQR_line_MHz": 41.6}, "P1": {"Vzz_1e21_V_per_m2": 5.85, "asymmetry": 0.28}, "P2": {"Vzz_1e21_V_per_m2": 5.77, "asymmetry": 0.25}, "N": {"Vzz_1e21_V_per_m2": -0.46, "asymmetry": 0.79, "isotope": "14N", "quadrupole_coupling_size_MHz": 0.227, "highest_NQR_line_MHz": 0.215}, "H1": {"Vzz_1e21_V_per_m2": 3.71, "asymmetry": 0.12, "isotope": "2H", "quadrupole_coupling_size_MHz": 0.256, "highest_NQR_line_MHz": 0.2}, "H2": {"Vzz_1e21_V_per_m2": 3.54, "asymmetry": 0.13, "isotope": "2H", "quadrupole_coupling_size_MHz": 0.245, "highest_NQR_line_MHz": 0.192}, "H3": {"Vzz_1e21_V_per_m2": 4.15, "asymmetry": 0.11, "isotope": "2H", "quadrupole_coupling_size_MHz": 0.287, "highest_NQR_line_MHz": 0.223}, "H4": {"Vzz_1e21_V_per_m2": 3.24, "asymmetry": 0.14, "isotope": "2H", "quadrupole_coupling_size_MHz": 0.224, "highest_NQR_line_MHz": 0.176}, "O1": {"Vzz_1e21_V_per_m2": 21.6, "asymmetry": 0.83, "isotope": "17O", "quadrupole_coupling_size_MHz": 13.4, "highest_NQR_line_MHz": 3.63}, "O2": {"Vzz_1e21_V_per_m2": 11.7, "asymmetry": 0.79, "isotope": "17O", "quadrupole_coupling_size_MHz": 7.27, "highest_NQR_line_MHz": 1.99}, "O3": {"Vzz_1e21_V_per_m2": 21.7, "asymmetry": 0.84, "isotope": "17O", "quadrupole_coupling_size_MHz": 13.4, "highest_NQR_line_MHz": 3.64}, "O4": {"Vzz_1e21_V_per_m2": 21.4, "asymmetry": 0.86, "isotope": "17O", "quadrupole_coupling_size_MHz": 13.3, "highest_NQR_line_MHz": 3.59}, "O5": {"Vzz_1e21_V_per_m2": 7.83, "asymmetry": 0.23, "isotope": "17O", "quadrupole_coupling_size_MHz": 4.85, "highest_NQR_line_MHz": 1.44}, "O6": {"Vzz_1e21_V_per_m2": -14.0, "asymmetry": 0.78, "isotope": "17O", "quadrupole_coupling_size_MHz": 8.64, "highest_NQR_line_MHz": 2.37}, "O7": {"Vzz_1e21_V_per_m2": 8.27, "asymmetry": 0.1, "isotope": "17O", "quadrupole_coupling_size_MHz": 5.12, "highest_NQR_line_MHz": 1.53}, "O8": {"Vzz_1e21_V_per_m2": 9.35, "asymmetry": 0.44, "isotope": "17O", "quadrupole_coupling_size_MHz": 5.79, "highest_NQR_line_MHz": 1.68}, "O9": {"Vzz_1e21_V_per_m2": 9.04, "asymmetry": 0.53, "isotope": "17O", "quadrupole_coupling_size_MHz": 5.6, "highest_NQR_line_MHz": 1.6}, "O10": {"Vzz_1e21_V_per_m2": -14.2, "asymmetry": 0.83, "isotope": "17O", "quadrupole_coupling_size_MHz": 8.79, "highest_NQR_line_MHz": 2.39}}}, "structure": {"cell": {"a": 7.232, "b": 8.222, "c": 9.882, "beta": 107.31}, "sites": [["Na", "2e", 0.3376, 0.25, 0.569], ["Na", "4f", 0.4697, 0.0353, 0.1794], ["Cu", "2a", 0, 0, 0], ["P", "2e", 0.2314, 0.25, 0.8714], ["P", "2e", 0.8262, 0.25, 0.7525], ["N", "2e", 0.1201, 0.25, 0.2763], ["H", "2e", 0.5889, 0.25, 0.0016], ["H", "2e", 0.7671, 0.25, 0.1337], ["H", "4f", 0.1699, 0.5734, 0.613], ["H", "4f", 0.3004, 0.6077, 0.5192], ["O", "2e", 0.0161, 0.25, 0.1495], ["O", "2e", 0.0414, 0.25, 0.7322], ["O", "2e", 0.0413, 0.25, 0.3738], ["O", "2e", 0.3005, 0.25, 0.3062], ["O", "2e", 0.4051, 0.25, 0.8165], ["O", "2e", 0.6257, 0.25, 0.1048], ["O", "2e", 0.6817, 0.25, 0.6064], ["O", "4f", 0.1859, 0.5954, 0.1655], ["O", "4f", 0.2226, 0.0943, 0.9536], ["O", "4f", 0.2866, 0.5349, 0.5946]], "relaxed_in": "r²SCAN+U (U = 3 eV on Cu)", "starting_structure": "a measured one from the Crystallography Open Database"}, "ground_state": {"method": "r²SCAN+U", "program": "dft", "energy_above_hull_meV_per_atom": 0, "magnetic_order": "antiferromagnetic"}, "notes_on_the_results": {"notes": ["Among the atoms of Cu, Vzz lies along 2 different directions.", "By Löwdin's projections, Cu's d orbitals hold 9.22 electrons, and dxy + dx²−y² − (dxz + dyz)/2 − dz² is −0.69, with z along the axis of Vzz. These counts move charge from anions to cations, so they compare only between sites with like neighbours, and to about 0.03 electron. A positive imbalance makes Vzz more positive, but uneven p orbitals, which aren't counted, often outweigh it.", "Where the asymmetry is near 1, Vzz's sign and axis say little.", "The remaining notes are on the crystal's structure and ground state.", "The electrons with a U may settle in several states, and this is the lowest that a search found in this cell."]}, "run_times": {"this_property": ["r²SCAN+U single point with electric field gradients (52 atoms, 72 k-points, spin-polarised): 2.0 min on 16 vCPUs (AMD EPYC).", "r²SCAN+U single point (52 atoms, 72 k-points, spin-polarised): 2.6 min on 16 vCPUs (AMD EPYC).", "Together these used 73 vCPU-minutes."]}}